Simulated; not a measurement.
{"formula": "BaAl(BO3)F2", "space_group": "P-62c", "property": "point defect", "of": {"defect": "Si on B's site"}, "method": {"name": "r²SCAN supercell at one k-point, searched from several starting structures in PBEsol, corrected for its size, and set against HSE06's band edges", "program": "VASP 6.6.1, with our DFT code for the band edges and the permittivity, and pydefect 0.10.1 for the correction"}, "notes": ["Charges from +1 to −3 were calculated, in a supercell of 64 atoms whose images lie 9.8 Å apart. There, at one mean-value k-point, away from Γ, VASP relaxed 14 defect structures with PBEsol, and then, with r²SCAN, the best at each charge that the defect held. A relaxation stops, often at its first step in the second functional, once it is predicted to gain under 4 meV more in the first or 8 meV in the second, and that gain is counted. One that runs out of steps may have up to 50 meV left. The size correction (after Kumagai and Oba) uses a static permittivity of 8.7 to 9.3 by axis.", "The remaining notes are on the crystal's structure and ground state.", "The gap in r²SCAN is typically 20 to 30% too narrow, by our tests."], "caution": "Some of these results are doubtful; see the notes after them.", "values": {"host_band_gap_eV": 8.3, "stable_charges": [1, -1, -2, -3], "transition_levels": [{"charges": "+1/-1", "above_valence_band_eV": 6.13, "below_conduction_band_eV": 2.18}, {"charges": "-1/-2", "above_valence_band_eV": 7.86, "below_conduction_band_eV": 0.44}, {"charges": "-2/-3", "above_valence_band_eV": 7.89, "below_conduction_band_eV": 0.41}], "formation_energy_with_fermi_level_at_valence_band_top_eV": {"+1": -3.43, "0": 2.99, "-1": 8.82, "-2": 16.68, "-3": 24.57}, "formation_energy_with_fermi_level_in_mid_gap_eV": 0.72, "growth_for_these_energies": {"favours_the_defect": "most", "chemical_potentials_from_elements_at_0_K_eV": {"Si": -0.5, "B": -0.14}, "in_equilibrium_with": ["solid BaF₂ from the Materials Project", "solid Al₂O₃ from the Materials Project", "solid B₆O from the Materials Project", "solid Ba₃Al₂F₁₂ from the Materials Project", "solid BaAl₂Si₂O₈ from the Materials Project"]}, "unpaired_electrons": {"+1": 0, "-1": 0, "-2": 1, "-3": 0}, "capture_of_a_carrier": {"charge_before": -1, "captures": "hole", "zero_phonon_line_eV": 5.83, "relaxation_energy_eV": 1.64, "mean_phonon_energy_meV": 70, "huang_rhys_factor": 23.4, "classical_barrier_to_nonradiative_capture_eV": 2.68, "emission_peak_if_radiative_eV": 4.19, "emission_width_at_300_K_eV": 0.85}}, "structure": {"cell": {"a": 4.887, "c": 9.372}, "sites": [["Ba", "2a", 0, 0, 0], ["Al", "2c", "1/3", "2/3", 0.25], ["B", "2d", "2/3", "1/3", 0.25], ["O", "6h", 0.3829, 0.0555, 0.25], ["F", "4f", "1/3", "2/3", 0.0538]], "relaxed_in": "r²SCAN", "starting_structure": "a calculated one from the Materials Project"}, "ground_state": {"method": "r²SCAN", "program": "our DFT code", "energy_above_hull_meV_per_atom": 0, "magnetic_order": "none"}, "notes_on_the_results": {"notes": ["Aligned by the mean electrostatic potential, HSE06's valence-band top lies 0.91 eV below r²SCAN's, and its conduction-band bottom 0.21 eV above r²SCAN's, whose gap is 7.18 eV with the supercell's settings. Unless it is said below, a deep level stays put while those edges move, so its depth changes by that edge's shift.", "The level (+1/−1) takes more than one electron at once (negative U), and there the charge 0 lies 0.29 eV higher.", "At a charge of +1, it has 3 O at 1.58 Å and 1 F at 1.66 Å, where B had 3 O at 1.37 Å, and lies 0.4 Å off the site, and one F atom has moved 0.8 Å towards the defect's site. At a charge of −1, it has 3 O at 1.68 Å, where B had 3 O at 1.37 Å, and lies 0.5 Å off the site. At a charge of −2, with one unpaired electron and 47% of the atoms' spin on one B, it has 3 O at 1.68 Å, where B had 3 O at 1.37 Å, and lies 0.4 Å off the site. At a charge of −3, it has 3 O at 1.67 Å, where B had 3 O at 1.37 Å, and lies 0.4 Å off the site.", "At a charge of −1 the defect can capture a hole from the valence-band top, which frees 5.83 eV. The atoms then move, by 3.7 amu^½ Å in mass-weighted distance, and give 1.64 eV to phonons, so the emission peaks at 4.19 eV. Of that relaxation, 0.54 eV is the correction for the cell's size, mostly for the ions' polarisation beyond it. The motion and its forces are only those within the cell. By the forces that set off that motion, the phonons' mean energy is 70 meV, and so the Huang–Rhys factor is 23. That makes the band 0.80 eV wide at half its height in the cold, and 0.85 eV at 300 K. The two states' parabolas cross 2.7 eV up, which is the classical barrier to capture without light. Any error in HSE06's gap passes into these energies. This capture is at the level (0/−1), 5.83 eV above the valence-band top and 2.47 eV below the conduction-band bottom. That isn't among the levels above, since the state at a charge of 0 misses being stable by 0.29 eV where it comes nearest. In that state, with one unpaired electron and 45% of the atoms' spin on one Si, it has 3 O at 1.61 Å, where B had 3 O at 1.37 Å, and lies 0.3 Å off the site. Stiff modes rule the phonons' mean energy, so the Huang–Rhys factor is a lower bound. The hole is taken from its band's edge, though by this method it first traps itself in this crystal, by 1.19 eV, which would lower the zero-phonon line by as much. In our tests in GaN, this method's emission peaks were 0.15 to 0.9 eV too low.", "F₂ and O₂ are taken as no richer than at 1000 K and 1 bar, and all else is at 0 K. With the Fermi level less than 3.43 eV above the valence-band top, or less than 0.11 eV below the conduction-band bottom, its energy is below zero, so it would form until it had pushed the Fermi level back. The supercell's shape and volume were held, and the strain around this Si reaches its images, so the formation energies may be too high or too low.", "By this method, the last electron at a charge of −2 and −3 is bound hardly more deeply, if at all, than one that traps itself in the perfect crystal, which gains 1.10 eV with its self-interaction avoided. So it may belong or pass to the host, and those charges may not be stable. The charge −2 is stable by only 0.01 eV, which is within this method's error, so it may not be stable at all. Only the nearest neighbours are listed, so longer bonds may be left out. HSE06 often makes so wide a gap too narrow, by a few tenths of an eV or, in the widest, by over 2 eV, so levels may lie further from one edge or both than is given, and one just inside the true gap may be missed. The edges' error also passes into the formation energies of charged states, and of those with a shallow or localised carrier."], "on_the_method": {"known_error": "Twenty donors' levels were 0.15 eV from measured ones on average, but the seven deeper than 0.1 eV were 0.4 off and the worst 1.4; formation energies were 0.5 eV off for Schottky and Frenkel pairs, nearly all in halides, and a like calculation of neutral oxygen vacancies was 0.8 eV off."}}, "run_times": {"this_property": ["Our DFT code, r²SCAN single point (16 atoms, 75 k-points): 14 s on 4 vCPUs (Intel Xeon).", "Our DFT code, HSE06 single point with band energies (16 atoms, 32 k-points, bands at 2 k-points): 30 s on 16 vCPUs (Intel Xeon).", "Our DFT code, r²SCAN single point with band energies (16 atoms, 108 k-points, bands at 4 k-points): 19 s on 4 vCPUs (Intel Xeon).", "Our DFT code, r²SCAN DFPT Γ-point phonons, permittivity and Born charges with their ground state (16 atoms, 75 k-points, further k-points of its own for the field's response): 27 s on 16 vCPUs (AMD EPYC).", "pydefect, finite-size charge corrections, 17 runs: 1 to 2 s each on 4 vCPUs (AMD EPYC), summing to 31 s.", "Its runs, timed or not, include those on the perfect crystal, and any on an element, but not those behind its hull of competing phases."]}}